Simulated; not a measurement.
{"formula": "BaMgF4", "space_group": "Cmc2_1", "property": "Bader charges", "method": {"name": "r²SCAN, with Bader's analysis of the density", "program": "our DFT code", "known_error": "In our tests on over 100 crystals, our DFT code's and VASP's mean charges of an element differed by 0.01 e in the median, and by about 0.3 e at most, in perchlorates, where our DFT code's match a calculation with all the electrons."}, "notes": ["A Bader charge is not an oxidation state: in a salt it's usually smaller, and in an alloy it also counts how the atoms share the space.", "Our own script averages the atoms' charges, and gives any maximum of the density on a bond between two like atoms of a non-metal or metalloid to those atoms.", "The remaining notes are on the crystal's structure and ground state.", "The gap of a halide in r²SCAN is typically 25 to 35% too narrow, by our tests."], "structure": {"cell": {"a": 4.126, "b": 14.478, "c": 5.817}, "sites": [["Ba", "4a", 0, 0.1479, 0], ["Mg", "4a", 0, 0.4141, 0.0365], ["F", "4a", 0, 0.079, 0.5452], ["F", "4a", 0, 0.3039, 0.2337], ["F", "4a", 0, 0.333, 0.7719], ["F", "4a", 0, 0.4754, 0.3462]], "relaxed_in": "r²SCAN", "starting_structure": "a measured one from the Crystallography Open Database"}, "values": {"mean_charges_e": {"Ba": 1.74, "Mg": 1.79, "F": -0.88}, "mean_basin_volumes_Å3": {"Ba": 23.2, "Mg": 4.5, "F": 14.8}}, "ground_state": {"method": "r²SCAN", "program": "our DFT code", "energy_above_hull_meV_per_atom": 4, "magnetic_order": "none"}, "run_times": {"this_property": ["Our DFT code, r²SCAN single point with Bader charges (12 atoms, 216 k-points): 19 s on 4 vCPUs (AMD EPYC)."]}}